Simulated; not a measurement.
{"formula": "BiAlGeO5", "space_group": "Pbam", "property": "relaxed structure and formation energy", "method": {"name": "r²SCAN", "program": "dft", "known_error": "On oxides and halides in our tests, it missed measured formation enthalpies by 0.07 eV per atom and volumes by 1% on average. Its competing phases and elements may have used one too. Put on one zero, their energies agreed within 0.13 meV per atom in nine of ten, but about one magnetic run in fifty ended in another state."}, "notes": ["A learned potential took the relaxation's first steps, and DFT finished it. No distortion of lower symmetry was looked for, except any that an order of spins or orbitals brings, so the crystal may be unstable against one.", "The values with spin–orbit coupling rest on a further run, with no atom moved. All the others leave it out. In our tests on four compounds of Pb, formation energies lay 0.12 eV per atom below measured enthalpies on average without the coupling, and 0.03 below with it.", "The hull is built from a list of measured and predicted phases of these elements, in the same method. Most of those were relaxed by a learned potential and then loosely by DFT, which in a few left the potential's cell as it was.", "Without spin–orbit coupling, which lowers free atoms of Tl, Pb, Bi and Po, the cohesive energy is too high.", "A label such as O1 counts that element's sites, in the structure's order.", "Our list of phases has no other structure of this formula, so none was compared.", "With spin–orbit coupling a gap in r²SCAN is usually too narrow, so it needn't be nearer the real one than the gap without."], "values": {"formation_energy_eV_per_atom": -2.146, "energy_above_hull_meV_per_atom": 13, "cohesive_energy_eV_per_atom": 5.14, "band_gap_eV": 2.62, "gap_is_direct": true, "least_direct_gap_eV": 2.62, "density_g_per_cm3": 7.19, "volume_Å3_per_atom": 11.22, "magnetic_order": "none", "formation_energy_with_spin_orbit_eV_per_atom": -2.08, "band_gap_with_spin_orbit_eV": 2.34, "least_direct_gap_with_spin_orbit_eV": 2.34, "dimensions_of_bonding": 3, "is_polar": false, "nearest_neighbours_Å": {"Ge–O": 1.78, "Al–O": 1.91, "Bi–O": 2.3}, "neighbours": {"Bi": "8 O at 2.30 to 2.73 Å", "Al": "6 O (4 at 1.91 and 2 at 1.93 Å) [AlO₆ octahedron, angles 80 to 98°]", "Ge": "5 O (1 at 1.78, 2 at 1.84 and 2 at 1.90 Å) [GeO₅ square pyramid]", "O1": "2 Ge at 1.90 Å (104° apart) and 2 Bi at 2.52 Å", "O2": "2 Al at 1.91 Å (100° apart) and 2 Bi at 2.31 and 2.34 Å", "O3": "1 Ge at 1.78 Å and 2 Al at 1.91 Å", "O4": "1 Ge at 1.84 Å, 1 Al at 1.93 Å (Ge–O–Al 130°) and 2 Bi at 2.30 and 2.73 Å"}, "shortest_distances_of_other_pairs_Å": {"Al–Al": 2.81, "Ge–Ge": 2.99, "Bi–Al": 3.26, "Al–Ge": 3.37, "Bi–Ge": 3.56, "Bi–Bi": 3.72}, "lowest_mixture_of_other_formulas": [{"formula": "Bi4Ge3O12", "space_group": "I-43d", "share_of_atoms": 0.594, "formation_energy_eV_per_atom": -1.602, "structure_is_from": "the Materials Project"}, {"formula": "Al2GeO5", "space_group": "P-1", "share_of_atoms": 0.25, "formation_energy_eV_per_atom": -2.762, "structure_is_by_analogy": true}, {"formula": "Al2O3", "space_group": "R-3c", "share_of_atoms": 0.156, "formation_energy_eV_per_atom": -3.308, "structure_is_from": "the Materials Project"}], "energy_above_that_mixture_meV_per_atom": 13}, "structure": {"cell": {"a": 7.456, "b": 8.382, "c": 5.747}, "sites": [["Bi", "4g", 0.1598, 0.3296, 0], ["Al", "4e", 0, 0, 0.2556], ["Ge", "4h", 0.121, 0.6425, 0.5], ["O", "4f", 0, 0.5, 0.2965], ["O", "4g", 0.1542, 0.0502, 0], ["O", "4h", 0.1527, 0.0744, 0.5], ["O", "8i", 0.1123, 0.7922, 0.2651]], "relaxed_in": "r²SCAN", "before_relaxation": {"source": "a guess, made by putting other elements into another crystal's structure, and relaxing or resizing it with learned potentials", "space_group": "Pbam", "cell": {"a": 7.46, "b": 8.384, "c": 5.738}, "sites": [["Bi", "4g", 0.1581, 0.3292, 0], ["Al", "4e", 0, 0, 0.2558], ["Ge", "4h", 0.1209, 0.6426, 0.5], ["O", "4f", 0, 0.5, 0.2962], ["O", "4g", 0.1538, 0.0506, 0], ["O", "4h", 0.1537, 0.0731, 0.5], ["O", "8i", 0.1107, 0.7915, 0.2643]]}}, "notes_on_the_results": {"notes": ["Through its 8 O, Bi shares edges with 3 Bi, 4 Al and 2 Ge, and corners with 2 Bi and 4 Ge. Through its 6 O, Al shares edges with 4 Bi and 2 Al, and corners with 4 Ge. Through its 5 O, Ge shares edges with 2 Bi and 1 Ge, and corners with 4 Bi and 4 Al.", "The formation energy is relative to rhombohedral Bi, fcc Al, diamond Ge and O₂ molecules.", "The relaxed crystal is itself among the listed phases, one built by analogy with a form of YAlGeO₅.", "No moments survive from a start with parallel spins.", "The band gap is direct, at the zone-boundary point k = (0, 0, 0.5). Here k is in the reciprocal axes of the conventional cell.", "Without spin–orbit coupling, a wide gap in r²SCAN of an oxide of Bi is typically within about 10% of the measured edge of absorption."]}, "run_times": {"relaxation_and_ground_state": ["The learned potential PET-MAD, first guess at the structure, which DFT may not use (32 atoms): 14 s on 4 vCPUs (Intel Xeon).", "r²SCAN single point, 2 runs (32 atoms, 24 k-points): 16 s and 43 s (spin-polarised) on 4 vCPUs (AMD EPYC).", "r²SCAN single point (32 atoms, 120 k-points): 12 s on 16 vCPUs (AMD EPYC).", "r²SCAN relaxation (32 atoms, 24 k-points, 7 steps): 14 s on 16 vCPUs (AMD EPYC).", "r²SCAN single point with band energies (32 atoms, 24 k-points, bands at 53 k-points): 19 s on 16 vCPUs (AMD EPYC).", "r²SCAN single point with band energies (32 atoms, 24 k-points, bands at 4 k-points): 18 s on 4 vCPUs (AMD EPYC).", "r²SCAN+SOC single point with band energies, 2 runs (32 atoms, 24 k-points): 26 s (bands at 11 k-points) and 41 s (with a search for the band edges over many further k-points) on 16 vCPUs (AMD EPYC).", "Together these used 36 vCPU-minutes."]}}